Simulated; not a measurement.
{"formula": "LaScSi", "space_group": "I4/mmm", "property": "surface energy and work function", "of": {"face": "(1 0 1)", "terminations": ["Sc, with La at 0.74 Å beneath it as cut", "La, with Si at 0.86 Å beneath it as cut"]}, "method": {"name": "r²SCAN on a slab", "program": "dft", "known_error": "In our r²SCAN tests on four faces of Fe and Ni, work functions were 0.25 to 1.0 eV too low, and Fe's mean surface energy matched measurement; other magnets' are untested."}, "notes": ["The slab was started in the crystal's magnetic order, and no other was tried at the face.", "The surface stress is rough: in our test on one face of a metal, it went from 0.8 to 1.9 N/m with the mesh and the thickness.", "The slab's two sides differ, so its energy and stress are their means, and any pair of numbers is in the order of the terminations.", "The slab is bare and stoichiometric. A learned potential (PET-OMat) chose its cut and starting positions, from which r²SCAN relaxed it, with its middle held. A reconstruction may have been missed, and no other thickness was tried.", "The remaining notes are on the crystal's structure and ground state.", "r²SCAN can give a metal moments that are too large, or that the real one lacks, and can choose the wrong order."], "values": {"mean_surface_energy_J_per_m2": 1.28, "work_function_eV": [2.87, 2.48], "mean_tensile_surface_stress_averaged_over_directions_N_per_m": 1.3, "outer_atoms_move_out_from_slab_middle_A": [{"Sc": -0.11}, {"La": -0.32}]}, "structure": {"cell": {"a": 4.352, "c": 16.28}, "sites": [["La", "4e", 0, 0, 0.177], ["Sc", "4c", 0, 0.5, 0], ["Si", "4e", 0, 0, 0.3826]], "relaxed_in": "r²SCAN", "starting_structure": "a calculated one from the Materials Project", "slab": {"atoms": 18, "thickness_A": 12.6, "surface_cell": {"a": 4.35, "b": 8.7, "gamma": 104.5}}}, "ground_state": {"method": "r²SCAN", "program": "dft", "energy_above_hull_meV_per_atom": 0, "magnetic_order": "ferromagnetic"}, "notes_on_the_results": {"notes": ["The cut breaks 10.9 La–Sc (3.61 Å), 10.9 La–Si (3.23 Å), 5.5 La–La (3.89 Å), 5.5 Sc–Sc (3.08 Å) and 5.5 Sc–Si (2.90 Å) bonds per nm², for the two new faces together.", "Another cut of this face gives 1.32 J/m², as the mean of its two sides.", "Another cut of this face gives 1.28 J/m²."]}, "run_times": {"this_property": ["The learned potential PET-OMat, first guess at the structure, which DFT may not use (6 atoms): 8 s on 4 vCPUs (Intel Xeon).", "The learned potential PET-OMat, screening and relaxations of candidate slabs, 3 runs (at most 96 atoms): from 24 s (1 face) to 79 s (12 faces) on 16 vCPUs, summing to 2.3 min.", "r²SCAN relaxation in a fixed cell, 6 runs (spin-polarised, cell with vacuum): from 18 s (12 atoms, 81 k-points, 4 steps) to 6.4 min (24 atoms, 36 k-points, 5 steps) on 16 vCPUs (AMD EPYC), summing to 22 min.", "r²SCAN single point, 11 runs (spin-polarised): from 22 s (12 atoms, 169 k-points, cell with vacuum) to 7.3 min (24 atoms, 78 k-points, cell with vacuum) on 16 vCPUs (AMD EPYC), summing to 30 min.", "Together these used 15 vCPU-hours.", "These runs were for 6 cuts of its faces together."]}}